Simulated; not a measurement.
{"formula": "ScMgGe2", "space_group": "P4/mmm", "property": "plasma frequency and Fermi velocity", "method": {"name": "r²SCAN", "program": "The DFT code and BoltzTraP2 26.3.1", "known_error": "In our tests on 28 metals, its plasma frequencies missed the measured ones by 13% in the median and were mostly too high, most of all in the magnets Fe and FeSn, at 1.7 and 2.6 times the measured."}, "notes": ["BoltzTraP2 interpolated the bands from 612 irreducible k-points. The sums over the Fermi surface are at 300 K, without spin–orbit coupling. The plasma frequency is Drude's, unscreened. All electrons are taken to have one mean free path λ, which isn't calculated. Correlations that make electrons heavier are left out."], "values": {"plasma_frequency_eV": 6.91, "rms_fermi_velocity_1e5_m_per_s": 8.49, "resistivity_times_mean_free_path_1e-16_ohm_m2": 9.56, "lowest_plasma_frequency_eV": 5.64, "highest_plasma_frequency_eV": 7.47, "resistivity_times_mean_free_path_along_best_axis_1e-16_ohm_m2": 8.48, "resistivity_times_mean_free_path_along_worst_axis_1e-16_ohm_m2": 12.8}, "structure": {"cell": {"a": 4.357, "c": 3.879}, "sites": [["Sc", "1a", 0, 0, 0], ["Mg", "1c", 0.5, 0.5, 0], ["Ge", "2e", 0, 0.5, 0.5]], "relaxed_in": "r²SCAN", "starting_structure": "a calculated one from the Alexandria database"}, "ground_state": {"method": "r²SCAN", "program": "dft", "energy_above_hull_meV_per_atom": 150, "magnetic_order": "none"}, "notes_on_the_results": {"notes": ["The plasma frequency is 7.47 eV in the ab plane and 5.64 along c, with a root mean square of 6.91. On their own k-mesh, these sums have 0.47 states per eV and atom at the Fermi level.", "The resistivity times λ is 8.48 × 10⁻¹⁶ Ω m² in the ab plane and 12.8 along c, with a harmonic mean of 9.56."]}, "run_times": {"this_property": ["r²SCAN single point with band energies, 5 runs (4 atoms, 588 k-points): from 6 s (bands at 105 k-points) to 13 s (bands at 320 k-points) on 4 vCPUs (AMD EPYC), summing to 49 s.", "BoltzTraP2, band interpolation and Boltzmann transport, 3 runs (4 atoms): from 9 s (3 bands, 105 irreducible k-points) to 10 s (4 bands, 612 irreducible k-points) on 4 vCPUs (Intel Xeon), summing to 28 s.", "Together these used 5.1 vCPU-minutes."]}}